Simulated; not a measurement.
{"formula": "K3ErV2O8", "space_group": "P-3m1", "property": "lattice thermal conductivity", "of": {"temperature_K": 300}, "method": {"name": "harmonic phonons by finite displacements in r²SCAN", "program": "Our DFT code for the forces and phonopy 4.13 for the interpolation, with our own scripts for the force constants and sums", "known_error": "In our tests of r²SCAN, 11 of 136 crystals with a measured structure had an imaginary mode, and in 7 crystals whose lowest mode was at 20i to 73i cm⁻¹, VASP's lay within 9 cm⁻¹ of it."}, "notes": ["Our tests of these vibrations against measurement had no crystal with a partly filled 4f shell in the core.", "The remaining notes are on the crystal's structure and ground state.", "Er is calculated as trivalent, with its 4f electrons held in the core, so their moment and levels are left out. Its PAW file is pslibrary's, regenerated with an added f projector that was set by agreement with VASP.", "The gap in r²SCAN is usually too narrow, but the 4f levels that are left out, above all Pr's and Tb's, can really lie inside a wide gap, and make the real one narrower still."], "caution": "Some of these results are doubtful; see the notes after them.", "structure": {"cell": {"a": 5.888, "c": 7.501}, "sites": [["K", "1a", 0, 0, 0], ["K", "2d", "1/3", "2/3", 0.3181], ["Er", "1b", 0, 0, 0.5], ["V", "2d", "1/3", "2/3", 0.759], ["O", "2d", "1/3", "2/3", 0.9782], ["O", "6i", 0.1743, 0.8257, 0.6769]], "relaxed_in": "r²SCAN", "starting_structure": "a calculated one from the Open Quantum Materials Database"}, "values": {"conductivity_W_per_m_K": null}, "ground_state": {"method": "r²SCAN", "program": "our DFT code", "energy_above_hull_meV_per_atom": 0, "magnetic_order_without_4f_moments": "none"}, "notes_on_the_results": {"notes": ["No conductivity was calculated, since the Boltzmann equation needs every phonon to be real.", "There are imaginary modes at 2 of the 4 wavevectors that were calculated. The lowest calculated mode is 49i cm⁻¹ at A. It has 64% of its kinetic energy on O and 32% on K. K moves furthest. So the crystal would distort at 0 K, unless zero-point motion prevents it. Heat can make such a structure stable, which harmonic phonons can't show."]}, "run_times": {"this_property": ["Our DFT code, r²SCAN single point, 15 runs (14 atoms, 4×4×4 k-mesh): 12 to 33 s each on 4 vCPUs (AMD EPYC), summing to 7.2 min.", "Our DFT code, r²SCAN single point, 34 runs (28 atoms, 32 k-points): 14 to 21 s each on 16 vCPUs (AMD EPYC), summing to 11 min.", "Our DFT code, r²SCAN DFPT permittivity and Born charges with their ground state (14 atoms, 48 k-points): 38 s on 16 vCPUs (AMD EPYC).", "phonopy, phonon spectrum and thermal properties from given force constants (14 atoms): 7 s on 4 vCPUs (Intel Xeon).", "phonopy, phonon density of states from given force constants (14 atoms): 3 s on 4 vCPUs (Intel Xeon).", "Together these used 3.5 vCPU-hours."]}}